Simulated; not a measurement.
{"formula": "Cs2VSeS2", "space_group": "C2/m", "property": "effective masses", "method": {"name": "r²SCAN+rVV10 without spin–orbit coupling or phonons, as the bare bands' conductivity masses, averaged over each edge's carriers at 300 K", "program": "The DFT code and BoltzTraP2 26.3.1"}, "notes": ["A carrier's mass is the harmonic mean over directions.", "The distance to the next band is the least at one k-point, among the states within 0.1 eV of the edge.", "Values are capped at 50 mₑ. A heavier mass is only rough, and the interpolation's noise can make it far too light.", "Coordinates of k are in the reciprocal axes of the conventional cell."], "caution": "Some of these results are doubtful; see the notes after them.", "structure": {"cell": {"a": 13.793, "b": 7.255, "c": 10.01, "beta": 125.62}, "sites": [["Cs", "4i", 0.0754, 0, 0.354], ["Cs", "4i", 0.2814, 0, 0.1734], ["V", "4i", 0.3982, 0, 0.8416], ["Se", "4i", 0.3972, 0, 0.6132], ["S", "4g", 0, 0.2575, 0], ["S", "4i", 0.2209, 0, 0.7798]], "relaxed_in": "r²SCAN+rVV10", "starting_structure": "a calculated one from the Open Quantum Materials Database"}, "values": {"electron_mass_mₑ": 3.8, "electron_masses_by_direction_mₑ": {"at 17° from the normal to the ab plane": 2.0, "at 17° from a": 4.5, "along b": 12}, "electron_density_of_states_mass_mₑ": 3.9, "effective_density_of_conduction_states_at_300_K_per_cm3": 1.9e+20, "conduction_bottom_at": "Γ", "distance_to_the_next_conduction_band_eV": 0.42, "hole_mass_mₑ": 5.4, "hole_masses_by_direction_mₑ": {"along b": 2.0, "at 2° from c": 26, "at 2° from the normal to the bc plane": "over 50"}, "hole_density_of_states_mass_mₑ": 8.4, "effective_density_of_valence_states_at_300_K_per_cm3": 6.1e+20, "valence_top_at": "zone-boundary point k = (0.5, 0.5, −0.5)", "distance_to_the_next_valence_band_eV": 1.04}, "ground_state": {"method": "r²SCAN+rVV10", "program": "dft", "energy_above_hull_meV_per_atom": 6, "magnetic_order": "none"}, "notes_on_the_results": {"notes": ["Holes, whose edge lies at the zone-boundary point k = (0.5, 0.5, −0.5): 1.98 mₑ along b, 25.7 at 2° from c and 94 at 2° from the normal to the bc plane, with a harmonic mean of 5.41. Their density-of-states mass, with all bands and valleys, is 8.40 mₑ. At the edge's own wavevector, the next band lies 1.21 eV lower. Among the states within 0.1 eV of the edge, that vertical distance falls to about 1.04 eV.", "The gap of these bands, 0.90 eV, is well under HSE06's with spin–orbit coupling, 2.04, so their edges may be other states than the real ones, or have other shapes.", "The remaining notes are on the crystal's structure and ground state.", "At its size, the gap in r²SCAN+rVV10 is typically 20 to 40% too narrow, by our tests, and can be under half the real one."], "on_the_method": {"known_error": "We have no test on bands as narrow as its electrons' and holes', whose masses depend strongly on the functional, and whose real carriers often hop as small polarons."}}, "run_times": {"this_property": ["r²SCAN+rVV10 single point with band energies, 5 runs (12 atoms, 60 k-points): from 5 s (bands at 44 k-points) to 52 s (bands at 320 k-points) on 16 vCPUs, summing to 98 s.", "BoltzTraP2, band interpolation and Boltzmann transport (12 atoms, 4 bands, 282 irreducible k-points): 4 s on 4 vCPUs (AMD EPYC).", "Together these used 26 vCPU-minutes."]}}